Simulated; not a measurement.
{"formula": "C14H30CuN8O2S2", "space_group": "P-1", "property": "band gap", "method": {"name": "HSE06, without phonons or spin–orbit coupling", "program": "dft", "known_error": "In our tests on nine magnetic oxides of copper, HSE06's gap was always wider than the measured one, by 1.4 eV on average."}, "notes": ["The least direct gap is taken within one spin.", "Excitations within a partly filled d shell can absorb light far below this gap.", "Coordinates of k are in the reciprocal axes of the conventional cell.", "The remaining notes are on the crystal's structure and ground state.", "r²SCAN+rVV10 can choose the wrong magnetic order, or give one to a crystal that really has none."], "caution": "The crystal's structure or ground state is in some doubt; see the notes after the results.", "values": {"band_gap_eV": 3.47, "gap_type": "between opposite spins", "valence_top_at": "zone-boundary point k = (−0.5, 0.5, 0.5)", "conduction_bottom_at": "Γ", "least_direct_gap_eV": 3.7, "least_direct_gap_at": "Γ", "sizes_of_the_largest_moments_within_atomic_spheres_μB": {"Cu": 0.67}}, "structure": {"cell": {"a": 6.943, "b": 9.193, "c": 9.402, "alpha": 112.72, "beta": 106.79, "gamma": 103.03}, "sites": [["Cu", "1a", 0, 0, 0], ["C", "2i", 0.0252, 0.04, 0.3355], ["C", "2i", 0.026, 0.7703, 0.1497], ["C", "2i", 0.0324, 0.2848, 0.2812], ["C", "2i", 0.0303, 0.6793, 0.8664], ["C", "2i", 0.2904, 0.2207, 0.7829], ["C", "2i", 0.3527, 0.391, 0.7832], ["C", "2i", 0.4312, 0.7823, 0.6078], ["O", "2i", 0.4224, 0.5426, 0.1771], ["N", "2i", 0.0559, 0.2303, 0.0154], ["N", "2i", 0.055, 0.9024, 0.79], ["N", "2i", 0.0579, 0.1418, 0.7353], ["N", "2i", 0.36, 0.7131, 0.4589], ["H", "2i", 0.0186, 0.3618, 0.8756], ["H", "2i", 0.0358, 0.4579, 0.1795], ["H", "2i", 0.0217, 0.9046, 0.5601], ["H", "2i", 0.032, 0.6544, 0.6283], ["H", "2i", 0.2025, 0.089, 0.3848], ["H", "2i", 0.2033, 0.8318, 0.2078], ["H", "2i", 0.2096, 0.3334, 0.3478], ["H", "2i", 0.2075, 0.7287, 0.9336], ["H", "2i", 0.221, 0.2977, 0.0733], ["H", "2i", 0.2204, 0.9388, 0.828], ["H", "2i", 0.2528, 0.3748, 0.6597], ["H", "2i", 0.3245, 0.4847, 0.8806], ["H", "2i", 0.3303, 0.1324, 0.6893], ["H", "2i", 0.3943, 0.2402, 0.9075], ["H", "2i", 0.3999, 0.6085, 0.278], ["S", "2i", 0.4679, 0.1195, 0.1845]], "relaxed_in": "r²SCAN+rVV10", "starting_structure": "a measured one from the Crystallography Open Database"}, "ground_state": {"method": "r²SCAN+rVV10", "program": "dft", "energy_above_hull_meV_per_atom": 180, "band_gap_eV": 1.48, "magnetic_order": "ferromagnetic", "kind_of_order_is_decided_in_this_method": false}, "notes_on_the_results": {"notes": ["The valence top is in the majority spin, and the conduction bottom in the other.", "The remaining notes are on the crystal's structure and ground state.", "Its volume ends 6% smaller than in the measured structure from which it began. The calculation leaves out thermal and zero-point expansion.", "The magnetic order is undecided, since the lowest states are too close to rank with confidence.", "The gap depends on the order: in r²SCAN+rVV10 and on the same k-points, another state, with opposed spins and no net moment, has a gap that is 0.11 eV wider."]}, "run_times": {"this_property": ["HSE06 single point with band energies (57 atoms, 18 k-points, bands at 6 k-points, spin-polarised): 62 s on 16 vCPUs (AMD EPYC)."]}}